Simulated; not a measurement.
{"formula": "ZrAu2", "space_group": "I4/mmm", "property": "relaxed structure and ground state", "method": {"name": "r²SCANh", "program": "dft", "in_general": "The crystal is relaxed with density functional theory in a plane-wave PAW code, using r²SCANh, a hybrid of r²SCAN with a tenth of exact exchange, with spin. DFT starts from a learned potential's guess (PET-MAD or PET-OMat) where that lies near the starting structure, and from the starting structure too where the guess goes far. A few collinear magnetic orders are tried wherever a moment survives, and the relaxation keeps the starting symmetry unless such an order lowers it. All this is at 0 K, for perfectly ordered crystals, without zero-point energy, spin–orbit coupling, a Hubbard U or long-range dispersion forces. Here r²SCAN relaxes each crystal first and searches its magnetic orders. r²SCANh then relaxes it again on a coarser k-mesh, and its energy is corrected to the usual mesh by the change that r²SCAN shows between the two. That leaves an error of about 2 meV per atom in an insulator, and up to 20 in a metal. Where both functionals give a crystal no moments and a gap of over 0.15 eV, and r²SCAN shows that the coarser mesh displaces its structure, that is corrected in the same way."}, "notes": ["r²SCANh began from r²SCAN's result, and ran on a coarser k-mesh. Its energy is corrected to the usual mesh by the change that r²SCAN shows between the two, which in a metal leaves it uncertain by 5 to 20 meV per atom."], "structure": {"cell": {"a": 3.566, "c": 8.802}, "sites": [["Zr", "2a", 0, 0, 0], ["Au", "4e", 0, 0, 0.3315]], "relaxed_in": "r²SCANh", "starting_structure": "a calculated one from the Materials Project", "before_relaxation": {"space_group": "I4/mmm", "cell": {"a": 3.57, "c": 8.831}, "sites": [["Zr", "2a", 0, 0, 0], ["Au", "4e", 0, 0, 0.3317]]}}, "values": {"volume_Å3_per_atom": 18.66, "density_g_per_cm3": 14.39, "formation_energy_eV_per_atom": -0.646, "band_gap_eV": 0.0, "magnetic_order": "ferrimagnetic", "net_spin_moment_μB_per_formula_unit": 0.06, "largest_atomic_spin_moment_μB": 0.28}, "notes_on_the_results": {"notes": ["Relaxed ZrAu₂: space group I4/mmm, 3 atoms in the primitive cell, 18.66 Å³ per atom, 14.39 g/cm³", "Neighbours: Zr has 10 Au (2 at 2.92 and 8 at 2.93 Å) and 4 Zr at 3.57 Å. Au has 5 Au (4 at 2.90 and 1 at 2.97 Å) and 5 Zr (1 at 2.92 and 4 at 2.93 Å).", "Formation energy: −0.646 eV per atom, from ω-Zr (space group P6/mmm; r²SCANh puts this form 13 meV per atom lower than hcp Zr) and fcc Au (space group Fm-3m).", "Magnetism: undecided, since r²SCANh can't rank its best parallel and opposed orders. The results here are for the one that is ferrimagnetic, with a net moment of 0.06 μB per formula unit (μ₀M = 0.013 T). Spins are parallel out to 5.04 Å, and opposed in all of the Zr–Zr pairs at 5.07 Å and in none at 7.13 Å. The moments within atomic spheres, whose radii are about 0.4 of each atom's shortest bond and so grow with it, are Zr 0.28 and −0.22; Au ±0.03 μB. r²SCAN searched the magnetic orders from six collinear starts, and its best with opposed spins was then relaxed in r²SCANh, as were parallel spins. In r²SCANh it lies 2.8 meV per Zr below them, give or take 60 on these k-meshes, which is too little to rank them. The order that can't be ranked against this one has a net moment. In r²SCAN itself, the best order with opposed spins lies 1.2 meV per Zr below parallel spins.", "r²SCAN had relaxed the crystal to 18.76 Å³ per atom.", "Band gap (r²SCANh): none, so it is a metal."]}, "run_times": {"this_calculation": ["r²SCAN single point, 9 runs: from 4 s (3 atoms, 576 k-points, light settings) to 26 s (6 atoms, 768 k-points, spin-polarised) on 4 vCPUs (AMD EPYC), summing to 1.8 min.", "r²SCAN single point, 2 runs (spin-polarised): 12 s (6 atoms, 2,000 k-points) and 37 s (12 atoms, 144 k-points, light settings) on 16 vCPUs.", "r²SCAN relaxation (3 atoms, 600 k-points, spin-polarised, 5 steps): 12 s on 4 vCPUs (AMD EPYC).", "r²SCAN relaxation (3 atoms, 4,000 k-points, spin-polarised, 4 steps): 16 s on 16 vCPUs (AMD EPYC).", "r²SCAN single point (6 atoms, 288 k-points, spin-polarised, light settings): 19 s on 4 vCPUs (AMD EPYC).", "r²SCANh single point, 2 runs (spin-polarised): 41 s (3 atoms, 432 k-points) and 2.2 min (6 atoms, 216 k-points) on 16 vCPUs (AMD EPYC).", "r²SCANh relaxation, 2 runs (spin-polarised, 4 steps): 4.2 min (6 atoms, 216 k-points) and 5.8 min (3 atoms, 432 k-points) on 16 vCPUs.", "Together these used 3.9 vCPU-hours."]}}